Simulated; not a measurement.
{"formula": "FeSi2", "space_group": "Cmce", "property": "sound speeds, the Debye temperature, and rough estimates of the thermal conductivity", "method": {"name": "Christoffel's equation for sound, starting from the crystal as relaxed in optB86b-vdW", "program": "VASP 6.6.1", "run_in": "optB86b-vdW", "by_quantity": ["Debye temperature, longitudinal speed of sound, transverse speed of sound: optB86b-vdW, from the elastic constants"], "in_general": "The elastic constants, from strained cells in the ground state's own method, give the speeds and the Debye temperature. Cahill's model gives the conductivity of a glass, and Slack's formula a rough one for the crystal, with no scattering calculated and the anharmonicity guessed from Poisson's ratio. In our test on 51 measured crystals, with r²SCAN's elastic constants, Slack's was typically off by a factor of 2.6, either way. The ground state's own program gives the stresses. Our own scripts fit the elastic constants to them, and apply the published formulas."}, "values": {"longitudinal_sound_speed_of_a_polycrystal_in_km/s": 8.44, "shear_sound_speed_of_a_polycrystal_in_km/s": 5.09, "Debye_mean_of_the_sound_speeds_in_km/s": 5.62, "highest_sound_speed_in_any_direction_in_km/s": 8.73, "lowest_sound_speed_in_any_direction_in_km/s": 4.92, "acoustic_impedance_of_a_polycrystal_in_MRayl": 42.2, "Debye_temperature_from_the_elastic_constants_in_K": 723, "least_lattice_thermal_conductivity_at_300_K_by_Cahill's_model_in_W/(m_K)": 1.42, "lattice_thermal_conductivity_at_300_K_by_Slack's_formula_in_W/(m_K)": 23.8}, "structure": {"cell": {"a": 9.857, "b": 7.747, "c": 7.796}, "sites": [["Fe", "8d", 0.2165, 0, 0], ["Fe", "8f", 0, 0.1927, 0.1875], ["Si", "16g", 0.1265, 0.0444, 0.7272], ["Si", "16g", 0.1281, 0.2264, 0.4504]], "relaxed_in": "optB86b-vdW", "starting_structure": "a measured one from the Crystallography Open Database"}, "notes_on_the_results": {"notes": ["Sound, from the elastic constants by VASP's optB86b-vdW: in a polycrystal 8.44 km/s lengthwise and 5.09 in shear, from a bulk modulus of 183 GPa, a shear modulus of 129 GPa and a density of 5.00 g/cm³. Its acoustic impedance is 42.2 MRayl.", "The three waves' speeds in km/s are 8.17, 5.03 and 4.92 along a; 8.68, 5.21 and 5.03 along b; 8.62, 5.21 and 4.92 along c. Over all directions they range from 4.92 to 8.73.", "Debye temperature: 723 K, from a mean speed of 5.62 km/s, which is over the single crystal's directions and weights the slowest waves most.", "Cahill's model gives 1.42 W/(m K) at 300 K for the conductivity that its lattice would have as a glass, which is roughly the least that it could have.", "Slack's formula gives 24 W/(m K) at 300 K, for 24 atoms in the primitive cell and a Grüneisen parameter of 1.34, which is only guessed from Poisson's ratio, 0.21. No scattering of phonons was calculated."]}, "run_times": {"this_calculation": ["The learned potential PET-OMat, finite-difference Hessian to precondition DFT's relaxation, 6 runs (24 atoms): 13 to 14 s each on 4 vCPUs (AMD EPYC), summing to 83 s.", "VASP, optB86b-vdW relaxation in a fixed cell for the elastic constants, 6 runs (24 atoms, 192 k-points): from 12 min (3 steps) to 29 min (10 steps) on 32 vCPUs (AMD EPYC), summing to 1.9 h.", "Together these used 61 vCPU-hours."]}}